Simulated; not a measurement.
{"formula": "NaLi8NSe3", "space_group": "Pm-3m", "property": "orbital make-up of the electronic states", "method": {"name": "r²SCAN, with Löwdin's projections of the states", "program": "our DFT code", "known_error": "In our tests on 61 crystals, our DFT code and VASP agreed within 0.05 eV on a centre and 1 point on a share nine times in ten, but another choice of orbitals often changes a share by 10 to 60% of itself, and typically moves a centre by 0.1 eV, or by 0.3 for an early metal's d and 0.7 for a metal's p."}, "notes": ["Our DFT code projects the states on free atoms' orbitals, made orthogonal by Löwdin's method, and our own script averages over energy, so counts and shares are approximate.", "A shell's centre is the mean energy of the middle 80% of its filled states, over all its element's atoms, and its marks are the means around their 10% and 90% points. Its count includes its share of the bonds, so a formally empty shell has one too.", "What a shell has below the lowest energy that is counted, as in the 2s bands of N, O and F, is left out, so its count can be short.", "Energies are from the valence-band top, and states are counted down to −12 eV. A shell may have gaps between its marks, so its centre is a mean and needn't be a level. Weight in a distant band can pull a mark far out, and the centre too.", "The shares of the highest filled and the lowest empty state are means over any states that are degenerate with them. Those within 0.3 eV can differ, since a flatter band nearby can outweigh that state.", "These states are calculated without spin–orbit coupling, which would split Se 4p.", "The remaining notes are on the crystal's structure and ground state.", "The gap in r²SCAN is typically 20 to 30% too narrow, by our tests."], "caution": "Some of these results are doubtful; see the notes after them.", "structure": {"cell": {"a": 5.796}, "sites": [["Na", "1a", 0, 0, 0], ["Li", "8g", 0.2898, 0.2898, 0.2898], ["N", "1b", 0.5, 0.5, 0.5], ["Se", "3d", 0.5, 0, 0]], "relaxed_in": "r²SCAN", "starting_structure": "a calculated one, made by putting other elements into a structure from the Materials Project or the Crystallography Open Database and relaxing it with the learned potential PET-OMat"}, "values": {"filled_shells": {"N 2p": {"electrons_per_atom": 5.0, "centre_eV": -0.39, "lower_mark_eV": -1.0, "upper_mark_eV": -0.2}, "Se 4p": {"electrons_per_atom": 5.4, "centre_eV": -1.95, "lower_mark_eV": -3.0, "upper_mark_eV": -0.9}}, "shares_within_0.3_eV_of_the_valence_band_top_percent": {"N 2p": 69, "Se 4p": 22, "the rest": 9}, "shares_within_0.3_eV_of_the_conduction_band_bottom_percent": {"Se 4p": 1, "N 2p": 1, "the rest": 98}, "shares_of_the_highest_filled_state_percent": {"N 2p": 57, "Se 4p": 38, "the rest": 5}, "shares_of_the_lowest_empty_state_percent": {"the rest": 100}}, "ground_state": {"method": "r²SCAN", "program": "our DFT code", "energy_above_hull_meV_per_atom": 16, "magnetic_order": "none"}, "notes_on_the_results": {"notes": ["The rest of the states lies in shells that aren't named, such as most elements' outer s, or in no orbital, as between the atoms. At the conduction-band bottom it is so large that the named shells are a poor description. Most metals' empty p shells aren't projected on, so their neighbours' counts and shares take in part of that weight."]}, "run_times": {"this_property": ["Our DFT code, r²SCAN single point with density of states (13 atoms, 5×5×5 k-mesh, 10×10×10 k-mesh for the density of states): 5 s on 16 vCPUs (Intel Xeon)."]}}